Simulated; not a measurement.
{"property": "migration barrier, by several methods", "host": "GaN", "host_structure": "wurtzite", "defect": "interstitial La", "charge": 3, "unpaired_electrons": 0, "definition": "The highest point of the lowest path that was found on which the guest can travel without end in at least one direction, counted from the defect's lowest form (a form is a relaxed local minimum), at a fixed charge and spin. As for diffusion in equilibrium, the path needn't pass through that form, though a guest that starts there has to get out of it first. The guest may take a host atom's site while that atom stays beside it (within 3.3 Å for the lowest form, unless the path has a lower one, and about 4.7 Å on the way, or 0.3 Å more in the larger cell). It leaves out the energy to form the defect, and any trapping at others. That path is r²SCAN's, for travel within the (0 0 1) plane. Only this charge was tried. It needn't be the stable one at a given Fermi level.", "in_every_method": "The structures are r²SCAN's, in fixed supercells on the host's r²SCAN lattice, and the other methods' values are at those. A method shares the doubts of those that it builds on. There is no zero-point, thermal or spin–orbit term, and the two functionals have no added dispersion term. The values are for supercells with no spin polarisation, and a state with opposite moments on two parts of the defect can be lower. A charged cell has a uniform background, and no correction, which would nearly cancel in a barrier.", "check_against_measurements": "Only the two functionals were set against measurements of anything like this defect. The search can miss a lower form or path, which no later method would mend, and a measured barrier can include trapping or be along a harder direction.", "methods": [{"method": "r²SCAN", "program": "dft", "how": "Plane-wave PAW DFT, on the host's r²SCAN lattice, with the supercell fixed and all atoms free. Forms were relaxed from many starts and joined by climbing-image elastic bands, in r²SCAN at 420 eV, in 96 sites with one mean-value k-point. The search then went on from its low forms and hops in 300 sites with one mean-value k-point. In all it took 156 relaxations and 125 bands in r²SCAN. r²SCAN's barrier is from single points on the deciding structures, at 520 eV with 2×2×2 k-points. Those runs were made earlier, and aren't among the times below.", "known_error": "It missed 10 loosely measured barriers of interstitials, most in nitrides, by 0.43 eV on average (at worst 1.15 too low).", "doubts": ["Some of these results are doubtful; see the notes after them."], "barrier_eV": 0.86, "notes_on_the_results": {"doubts": ["In r²SCAN a form with the displaced host atom further from the guest, or the host further rearranged, lies up to 0.8 eV below the lowest compact form. It isn't the zero here, so the barrier may be too low by that much, or the defect may break up before it travels."]}}, {"method": "HSE06", "program": "dft", "how": "r²SCAN's value, plus the change from r²SCAN to HSE06 in self-consistent single points, in 96 sites at 520 eV with one mean-value k-point.", "known_error": "With its own structures it did about as well as r²SCAN on those.", "doubts": ["Some of these results are doubtful; see the notes after them."], "barrier_eV": 0.73, "notes_on_the_results": {"doubts": ["In earlier runs, with structures that HSE06 relaxed itself, its barrier was 0.84 eV, so r²SCAN's may not suit this or the later methods."]}}, {"method": "RPA+ on r²SCAN's orbitals", "program": "dft", "how": "r²SCAN's value, plus the change from r²SCAN to exact exchange with random-phase correlation and a local short-range correction, evaluated once on r²SCAN's orbitals. That is for the whole cell of 96 sites at 500 eV, without the cores' correlation, at the one k-point (½, ½, 0).", "known_error": "It wasn't checked on this sort of defect, and was no nearer than r²SCAN to other guests' measured barriers. Another k-point moved its change by up to 0.24 eV in a test with a small gap, and by 0.03 or less in four others.", "barrier_eV": 0.88, "each_run_with_its_scf": ["27.8 minutes on 32 vCPUs, with 27 GiB", "29.1 minutes on 32 vCPUs, with 27 GiB"]}, {"method": "RPA+ on HSE06's orbitals", "program": "dft", "how": "HSE06's value, plus the change from HSE06 to exact exchange with random-phase correlation and a local short-range correction, evaluated once on HSE06's orbitals. That is for the whole cell of 96 sites at 500 eV, without the cores' correlation, at the one k-point (½, ½, 0).", "known_error": "It wasn't checked on this sort of defect, and was no nearer than r²SCAN to other guests' measured barriers. Other k-points moved its change by up to 0.05 eV in five hops in Si and Ge.", "barrier_eV": 0.87, "each_run_with_its_scf": ["42.3 minutes on 32 vCPUs, with 35 GiB", "42.0 minutes on 32 vCPUs, with 35 GiB"]}, {"method": "CCSD(T) embedded in RPA+", "program": "dft", "how": "The value in RPA+ on HSE06's orbitals, plus the change when coupled cluster with singles, doubles and perturbative triples replaces it for a region around the defect, in the same cell and at the same k-point. It keeps about 8 to 11 virtual natural orbitals for each occupied one, with an MP2 correction for more. The rest of the crystal stays in RPA+.", "known_error": "It wasn't checked on this sort of defect, and was no nearer than r²SCAN to other guests' measured barriers. A larger region or more virtual orbitals moved it by up to 0.03 eV in five simple closed-shell hops.", "why_null": "It wasn't run, since a region of whole shells, with all the nearest neighbours of the atoms that change, would have over about 48 occupied orbitals, the limit that was set for these machines' memory.", "barrier_eV": null}], "structures": {"about": "r²SCAN's places in the smaller cell, in Å, of the atoms near the change, at the minimum and then at the saddle, where like atoms are paired by nearness. The saddle needn't lie beside the minimum, so the arrows needn't show a single hop, and an atom's periodic image may be nearer to the guest than the place that is shown.", "unit_cell_ang": [[3.183, 0.0, 0.0], [-1.591, 2.757, 0.0], [0.0, 0.0, 5.183]], "supercell_ang": [[0.0, 0.0, -10.367], [9.549, -5.513, 0.0], [-9.549, -5.513, 0.0]], "atoms": ["La 0.00 0.00 0.00 → 0.15 1.40 0.67", "Ga -1.88 -1.10 -1.79 → -0.33 -0.34 -1.39", "Ga 1.43 2.69 -0.31 → 1.41 2.68 -1.39", "N 2.99 3.59 -0.94 → 3.01 3.56 -1.05", "N -0.41 -2.16 -1.06 → -0.29 -2.15 -1.05", "N 1.69 0.97 -1.08 → 1.36 0.70 -1.25", "N -3.40 -1.98 -0.95 → -3.45 -2.01 -0.91", "N -2.07 0.71 -1.07 → -1.89 0.77 -1.01", "N -0.27 3.44 -0.92 → -0.33 3.48 -1.01", "N 1.30 2.54 1.65 → 1.32 2.54 2.20", "N -0.33 -0.20 -3.42 → -0.35 -0.24 -3.42", "N 1.28 2.62 -3.53 → 1.32 2.66 -3.42", "N -0.28 -0.17 2.22 → -0.25 -0.18 2.20", "Ga -3.66 -2.12 -3.05 → -3.45 -2.03 -2.86", "Ga -0.15 -2.16 -3.10 → -0.29 -2.26 -3.05", "Ga -1.94 0.94 -3.10 → -2.04 0.80 -3.01", "N -1.92 -2.92 -3.49 → -1.94 -2.99 -3.55", "N -3.48 -0.22 -3.49 → -3.54 -0.21 -3.52", "N -1.88 2.53 1.65 → -1.86 2.56 1.65", "Ga 2.86 3.51 -2.88 → 3.10 3.61 -3.05", "Ga -1.88 -3.13 -0.17 → -1.88 -2.95 -0.28", "Ga -3.65 -0.08 -0.17 → -3.46 -0.18 -0.28", "Ga -0.28 3.54 -2.87 → -0.43 3.59 -3.01", "Ga 1.39 0.79 2.52 → 1.47 0.64 2.83", "Ga 1.37 0.78 -2.94 → 1.39 0.68 -3.28", "Ga -1.92 2.60 -0.30 → -2.05 2.67 -0.40", "Ga -1.93 0.76 2.47 → -1.99 0.69 2.50", "Ga -0.28 3.48 2.29 → -0.31 3.60 2.50", "Ga 2.88 5.38 -0.27 → 2.90 5.34 -0.28", "Ga 4.49 2.58 -0.29 → 4.49 2.59 -0.28", "Ga 3.05 -0.12 -0.31 → 2.89 -0.18 -0.32", "Ga 2.89 3.51 2.29 → 2.93 3.52 2.38", "Ga -0.28 5.29 -0.27 → -0.28 5.32 -0.28", "Ga -0.30 -2.07 2.47 → -0.29 -2.07 2.38", "N 2.86 -0.16 1.65 → 2.83 -0.15 1.68", "Ga 1.30 -2.98 -0.30 → 1.29 -2.96 -0.28"]}, "run_times": ["r²SCAN single point, in the DFT code, 2 runs (97 atoms): 9 s each on 16 vCPUs (AMD EPYC).", "HSE06 single point, in the DFT code, 2 runs (97 atoms): 52 s each on 16 vCPUs (AMD EPYC).", "RPA+ single point on r²SCAN's orbitals, in the DFT code, 2 runs (97 atoms): 1,670 to 1,746 s each on 32 vCPUs (AMD EPYC).", "RPA+ single point on HSE06's orbitals, in the DFT code, 2 runs (97 atoms): 2,522 to 2,539 s each on 32 vCPUs (AMD EPYC)."]}